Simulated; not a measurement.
{"formula": "PtCuAu2", "space_group": "P4mm", "property": "Mössbauer parameters", "of": {"nucleus": "197Au"}, "method": {"name": "r²SCAN", "program": "dft", "known_error": "Those of linear gold(I) were 11 to 38% too small, and those of square-planar gold(III) up to 1.9 mm/s off, most of all where the measured one is near zero."}, "notes": ["Spin–orbit coupling is left out, which can move the gradients at and beside Pt and Au. In our tests it moved some heavy elements' by next to nothing, and Bi's in Bi₂Se₃ by over half."], "caution": "Some of these results are doubtful; see the notes after them.", "values": {"sites": {"Au1": {"isomer_shift_mm_per_s": null, "quadrupole_splitting_mm_per_s": 0.25, "Vzz_1e21_V_per_m2": 2.32, "asymmetry": 0, "Vzz_axis": "along c"}, "Au2": {"isomer_shift_mm_per_s": null, "quadrupole_splitting_mm_per_s": -0.03}}}, "structure": {"cell": {"a": 2.856, "c": 7.566}, "sites": [["Pt", "1a", 0, 0, 0], ["Cu", "1b", 0.5, 0.5, 0.2164], ["Au", "1a", 0, 0, 0.4488], ["Au", "1b", 0.5, 0.5, 0.7312]], "relaxed_in": "r²SCAN", "starting_structure": "a calculated one from the Alexandria database"}, "ground_state": {"method": "r²SCAN", "program": "dft", "energy_above_hull_meV_per_atom": 33, "magnetic_order": "none"}, "notes_on_the_results": {"notes": ["The parameters are for atoms at rest. Velocities are for the γ ray of 77.3 keV. The splitting has the sign of eQVzz, for the ground level's tabulated quadrupole moment Q of +547 mb (Stone, IAEA, INDC(NDS)-0833, 2021). A site's number counts its element's sites in the structure's order.", "At Au1 the isomer shift comes out as +0.18 mm/s.", "At Au2 the isomer shift comes out as −0.69 mm/s.", "At Au2, a coarser mesh of k-points changes the quadrupole splitting by 0.01 mm/s.", "So its gradient, in 10²¹ V/m², isn't given as a value: Vzz = −0.33 along c and η = 0.", "By Löwdin's projections in the DFT code, Au1's d orbitals hold 9.76 electrons, and dxy + dx²−y² − (dxz + dyz)/2 − dz² is −0.01, with z along the axis of Vzz; Au2's d orbitals hold 9.75 electrons, and dxy + dx²−y² − (dxz + dyz)/2 − dz² is +0.01, with z along the axis of Vzz. These counts move charge from anions to cations, so they compare only between sites with like neighbours, and to about 0.03 electron. A positive imbalance makes Vzz more positive, but uneven p orbitals, which aren't counted, often outweigh it.", "The isomer shift is against a source in Pt, from the density at the nucleus by a straight line that is fitted to the measured shifts of 12 sites. It misses those by nearly a fifth of their range, so the shift isn't given as a value."]}, "run_times": {"this_property": ["r²SCAN single point with electric field gradients (4 atoms, 15,680 k-points): 2.6 min on 4 vCPUs (Intel Xeon).", "r²SCAN single point with electric field gradients on a coarser k-mesh as a check (4 atoms, 6,174 k-points): 2.0 min on 4 vCPUs (Intel Xeon).", "r²SCAN single point (4 atoms, 3,468 k-points): 43 s on 4 vCPUs (AMD EPYC).", "Together these used 21 vCPU-minutes."]}}